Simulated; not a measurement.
{"formula": "AgCuHgSnTe4", "space_group": "I-4", "property": "quasiparticle band gap", "method": {"name": "G₀W₀ from HSE06 with the DFT code's correction for the incomplete basis, without phonons or spin–orbit coupling", "program": "The DFT code, with the basis correction from", "known_error": "In our tests on 40 compounds of Cu, G₀W₀ from HSE06 with the basis correction and the self-energy's diagonal alone missed 27 measured band gaps by 0.2 eV on average (by 5% in the median) and by 0.9 at worst, and was too wide in 20 and too narrow in 7. It lay from 0.15 eV above to 0.96 eV above the 13 measured optical gaps, which excitons can lower, and differed from them by 14% in the median. Spin–orbit coupling was included in 1 of those tests. So narrow a gap in HSE06 may give a larger error."}, "notes": ["Spin–orbit coupling on Hg, Sn and Te can narrow the gap by tenths of an eV or more where their p or d states form a band edge, above all a degenerate one.", "The remaining notes are on the crystal's structure and ground state.", "r²SCAN+rVV10 puts Cu's and Ag's filled d levels too high, so such a compound's gap is typically 0.6 to 1.1 eV too narrow, and can close."], "caution": "Some of these results are doubtful; see the notes after them.", "values": {"band_gap_eV": 0.37, "gap_type": "direct", "valence_top_at": "Γ", "conduction_bottom_at": "Γ", "least_direct_gap_eV": 0.37, "numerical_error_eV": 0.25, "quasiparticle_weight_at_valence_top": 0.72, "quasiparticle_weight_at_conduction_bottom": 0.74, "gap_between_the_same_states_in_HSE06_eV": 0.29, "gap_between_the_same_states_with_bare_exchange_eV": 5.0, "band_gap_with_spin_orbit_eV": null}, "structure": {"cell": {"a": 6.367, "c": 12.411}, "sites": [["Ag", "2a", 0, 0, 0], ["Cu", "2b", 0, 0, 0.5], ["Hg", "2c", 0, 0.5, 0.25], ["Sn", "2d", 0, 0.5, 0.75], ["Te", "8g", 0.2331, 0.2397, 0.6133]], "relaxed_in": "r²SCAN+rVV10", "starting_structure": "a calculated one from the Open Quantum Materials Database"}, "ground_state": {"method": "r²SCAN+rVV10", "program": "dft", "energy_above_hull_meV_per_atom": 10, "band_gap_eV": 0.0, "band_gap_with_spin_orbit_eV": 0.0, "magnetic_order": "none"}, "notes_on_the_results": {"notes": ["On 64 k-points, with the screening and the empty bands cut off at 100 eV, G₀W₀'s gap is an unconverged 0.19 eV between the final edge states. Extrapolating the mesh, from 32 and 64 points, changes that by +0.04 eV. The DFT code's own correction for the incomplete basis, taken from two further runs on that finer mesh, one without it and one with it and with the program's own choice of bands and screening cutoff, changes it by +0.15 eV. The numerical error is about ±0.25 eV, mostly from the basis. The basis's share of that error isn't measured for this crystal, but is taken as 40% of the correction, and at least 0.25 eV.", "A gap as narrow as HSE06's screens too strongly, and one step of GW from it is unreliable.", "The compact d levels of Ag and Cu converge very slowly with the basis in GW, so where they form a band edge, the gap rests on the DFT code's correction for that basis, and may be off by a few tenths of an eV.", "The gap with spin–orbit coupling isn't given. The coupling's effect is taken from r²SCAN's band edges, and without a hybrid the crystal has hardly any gap.", "As is usual, this G₀W₀ takes only the self-energy's diagonal, and linearises the quasiparticle equation. The weights Z are from the runs without the basis correction.", "The DFT code gives the quasiparticle levels and their correction for the basis, and our own scripts extrapolate them in k-points and interpolate them onto a denser mesh of k-points."]}, "run_times": {"this_property": ["G₀W₀@HSE06 quasiparticle energies with their ground state (8 atoms, 32 k-points, 639 bands, 100 eV screening cutoff): 48 s on 16 vCPUs (AMD EPYC).", "G₀W₀@HSE06 quasiparticle energies with their ground state (8 atoms, 4×4×4 k-mesh, 639 bands, 100 eV screening cutoff): 44 s on 60 vCPUs (Intel Xeon).", "r²SCAN+rVV10 single point with band energies (8 atoms, 200 k-points, bands at 4 k-points): 17 s on 4 vCPUs (AMD EPYC).", "G₀W₀@HSE06 quasiparticle energies without the basis correction, with their ground state (8 atoms, 4×4×4 k-mesh, 639 bands, 100 eV screening cutoff): 5.3 min on 4 vCPUs (Intel Xeon).", "G₀W₀@HSE06 quasiparticle energies with the basis correction, with their ground state (8 atoms, 4×4×4 k-mesh, 394 bands, 100 eV screening cutoff): 3.8 min on 4 vCPUs (Intel Xeon).", "r²SCAN single point, 2 runs (8 atoms): 12 s (36 k-points) and 45 s (432 k-points) on 4 vCPUs (AMD EPYC).", "r²SCAN single point with band energies, 2 runs (8 atoms, 200 k-points): 17 s (bands at 144 k-points) and 32 s (bands at 476 k-points) on 16 vCPUs (AMD EPYC).", "r²SCAN single point with band energies (8 atoms, 200 k-points, bands at 8 k-points): 38 s on 4 vCPUs (Intel Xeon).", "Together these used 1.9 vCPU-hours."]}}